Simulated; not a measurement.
{"formula": "K2PdBr4", "space_group": "P4/mmm", "property": "Seebeck coefficient against doping and temperature", "of": {"carriers": "electrons"}, "method": {"name": "Boltzmann equation at a constant relaxation time, on HSE06's bands with spin–orbit coupling, as our own script fitted them to its levels and r²SCAN's", "program": "The DFT code and BoltzTraP2 26.3.1", "known_error": "In our only tests with gaps over 1 eV in r²SCAN, on three oxides and TiCoSb, whose gaps reach 2.2 eV, it fell short of all 14 measured coefficients, typically by a third."}, "notes": ["BoltzTraP2 interpolated the bands from 116 k-points that symmetry leaves distinct, and misses further points near the edges by about 1 meV.", "Each mass is that of one parabolic band with as many electrons and the same conductivity or Seebeck coefficient.", "While one sign of carrier conducts, the coefficient depends on how the relaxation time changes with energy, and not on its length. The second set of values has scattering in proportion to the density of states, which in doped crystals missed measurements by more, nearly always falling short, and sometimes had the wrong sign.", "The highest power factor is sought among the dopings of 10¹⁷ to 10²¹ per cm³ that give the coefficient the carriers' own sign, and leave the Fermi level within 0.5 eV of the gap.", "Doping only moves the Fermi level in the static crystal's bands, which is crude at 10²¹ per cm³. Phonon drag and polarons are left out, and whether the crystal can be so doped or so heated isn't calculated.", "The remaining notes are on the crystal's structure and ground state.", "In our tests on compounds of Rh, Ir, Pd, Pt or Au with oxygen or a halogen, the gap in r²SCAN+rVV10 was typically 30 to 50% narrower than HSE06's, which may itself be too wide."], "caution": "Some of these results are doubtful; see the notes after them.", "values": {"net_doping_per_cm3": [1e+18, 1e+19, 1e+20, 1e+21], "seebeck_coefficient_microvolt_per_K": {"300 K": [-511, -315, -140, -37], "600 K": [-608, -411, -221, -69], "900 K": [-660, -462, -268, -93]}, "seebeck_coefficient_with_scattering_by_density_of_states_microvolt_per_K": {"300 K": [-454, -260, -94, -27], "600 K": [-548, -351, -165, -45], "900 K": [-604, -406, -215, -62]}, "seebeck_coefficient_by_axis_microvolt_per_K": {"a": {"300 K": [-512, -316, -140, -38], "600 K": [-610, -412, -223, -70], "900 K": [-662, -464, -270, -94]}, "c": {"300 K": [-498, -302, -121, 1], "600 K": [-570, -373, -178, -13], "900 K": [-609, -410, -214, -33]}}, "conductivity_over_relaxation_time_1e18_per_ohm_m_s": {"300 K": [0.037, 0.37, 3.6, 30], "600 K": [0.035, 0.35, 3.4, 28], "900 K": [0.032, 0.32, 3.1, 27]}, "conductivity_over_relaxation_time_by_axis_1e18_per_ohm_m_s": {"a": {"300 K": [0.053, 0.53, 5.2, 44], "600 K": [0.05, 0.5, 4.9, 42], "900 K": [0.047, 0.47, 4.6, 39]}, "c": {"300 K": [0.0047, 0.047, 0.42, 1.3], "600 K": [0.0036, 0.036, 0.33, 1.3], "900 K": [0.0027, 0.027, 0.25, 1.2]}}, "fermi_level_above_the_conduction_band_bottom_eV": {"300 K": [-0.09, -0.03, 0.06, 0.26], "600 K": [-0.24, -0.11, 0.02, 0.26], "900 K": [-0.41, -0.23, -0.04, 0.24]}, "conductivity_mass_in_electron_masses": {"300 K": [0.76, 0.76, 0.78, 0.95], "600 K": [0.81, 0.82, 0.83, 0.99], "900 K": [0.88, 0.88, 0.9, 1.1]}, "seebeck_mass_in_electron_masses": {"300 K": [1.1, 1.1, 1.2, 1.2], "600 K": [1.2, 1.2, 1.2, 1.2], "900 K": [1.2, 1.2, 1.2, 1.1]}, "highest_power_factor_over_relaxation_time_1e10_W_per_m_K2_s": {"300 K": 7.1, "600 K": 20, "900 K": 30}, "doping_at_that_power_factor_per_cm3": {"300 K": 1e+20, "600 K": 3e+20, "900 K": 4e+20}, "seebeck_coefficient_at_that_power_factor_microvolt_per_K": {"300 K": -121, "600 K": -141, "900 K": -162}, "gap_of_these_bands_eV": 2.42}, "structure": {"cell": {"a": 7.362, "c": 4.205}, "sites": [["K", "2e", 0, 0.5, 0.5], ["Pd", "1a", 0, 0, 0], ["Br", "4j", 0.2358, 0.2358, 0]], "relaxed_in": "r²SCAN+rVV10", "starting_structure": "a measured one from the Crystallography Open Database"}, "ground_state": {"method": "r²SCAN+rVV10", "program": "dft", "energy_above_hull_meV_per_atom": 0, "magnetic_order": "none"}, "notes_on_the_results": {"notes": ["The bands are r²SCAN's, corrected by a fit to HSE06's own levels at 51 k-points. Near the edges the fit misses a point that is left out of it by about 15 meV, on average.", "The bands have a gap of 2.42 eV, against a gap of 1.29 eV in r²SCAN with spin–orbit coupling.", "Within 0.3 eV of their bottom, the conduction bands have minima at M (one valley). Near the valence band's top the fit misses one of HSE06's own levels by 70 meV. Valleys with a barrier of under 15 meV between them count as one.", "The values without an axis are for grains of all orientations side by side. It can conduct under 5% as well along c as it does at best, so the coefficient there is of little use."]}, "run_times": {"this_property": ["r²SCAN single point, 2 runs (7 atoms): 6 s (54 k-points) and 8 s (160 k-points) on 4 vCPUs (AMD EPYC).", "r²SCAN single point with band energies, 3 runs (7 atoms, 54 k-points): from 6 s (bands at 7 k-points) to 10 s (bands at 46 k-points) on 4 vCPUs (AMD EPYC), summing to 23 s.", "r²SCAN+SOC single point with band energies, 3 runs (7 atoms, 54 k-points): from 6 s (bands at 27 k-points) to 20 s (bands at 86 k-points) on 16 vCPUs, summing to 38 s.", "r²SCAN+SOC single point with band energies, 2 runs (7 atoms, 54 k-points): 17 s (bands at 9 k-points) and 22 s (bands at 4 k-points) on 4 vCPUs (Intel Xeon).", "Gaussian-process model of a hybrid's correction to the bands, 4 runs: 1 s each on 4 vCPUs (AMD EPYC), summing to 4 s.", "HSE06+SOC single point with band energies, 3 runs (7 atoms, 45 k-points, light settings): from 76 s (bands at 12 k-points) to 87 s (bands at 18 k-points) on 16 vCPUs (Intel Xeon), summing to 4.1 min.", "BoltzTraP2, band interpolation and Boltzmann transport (7 atoms, 9 bands, 116 irreducible k-points): 5 s on 4 vCPUs (AMD EPYC).", "BoltzTraP2, band interpolation and search for valleys (7 atoms, 9 bands, 116 irreducible k-points): 2 s on 4 vCPUs (AMD EPYC).", "Together these used 82 vCPU-minutes."]}}